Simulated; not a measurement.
{"property": "how strain changes a point defect's energies", "host": "fcc Rh", "formula": "Rh", "defect": "Ni on a site of Rh", "symbol": "Ni_Rh", "method": "Plane-wave PAW DFT, in a supercell of 108 sites with 6×6×6 k-points, Methfessel–Paxton smearing of 0.2 eV and the defect's own symmetry, at 0 K and without vibrations, dispersion or spin–orbit coupling. It started on that site and was rattled and relaxed, and no other site was searched. PBEsol relaxed the atoms to 0.005 eV/Å without strain, and to 0.01 at each strain of the series. r²SCAN and RPBE each moved the atoms again, without strain. Each method has its own lattice and elastic constants, and its cutoff's middle is 390 eV in PBEsol, 570 eV in r²SCAN and 390 eV in RPBE. Each relaxed cell was searched for lower electronic states of that symmetry. A strained one starts from the unstrained structure and magnetic order, so another form may come lower under strain. Dipoles come from the stress less the perfect supercell's, averaged over the defect's own symmetry.", "known_error": "On about 4×4×4 k-points the main method (PBEsol, or RPBE in Fe, Co and Ni) missed 63 measured volumes of solutes and vacancies in elemental metals by just over 25% of their mean size on average, with every clear sign right, which narrowly fails a mark that was set beforehand. It was worst in iron and for both vacancies that were checked, whose contractions came out about twice the measured ones. No compound was checked. The series' departures from straight lines depend on the k-mesh, and are unsure.", "definitions": "Strain and stress are positive in tension. The conventional cell's a lies along x and its b in the plane of x and y, and tensors are listed as xx, yy, zz, yz, xz and xy. The elastic dipole is minus the formation energy's slope in the strain, with the atoms' chemical potentials fixed. The relaxation volume is that energy's slope in the pressure, where 1 Å³ is 6.24 meV/GPa. It's the crystal's change of volume at a fixed number of sites. An atom's listed neighbours are only its nearest, and may leave out bonds that are over about a tenth longer. Under biaxial strain the crystal is a film on the named plane with a free face, and under uniaxial stress a bar along the named direction with free sides, both by linear elasticity.", "notes": [], "host_crystal": {"space_group": "Fm-3m", "a_b_c_Å": {"PBEsol": [3.78, 3.78, 3.78], "r²SCAN": [3.8, 3.8, 3.8], "RPBE": [3.853, 3.853, 3.853]}, "volume_per_atom_Å3": {"PBEsol": 13.5, "r²SCAN": 13.72, "RPBE": 14.3}, "bulk_modulus_GPa": {"PBEsol": 296, "r²SCAN": 282, "RPBE": 239}, "elastic_constants_in_PBEsol_GPa": {"C11": 473, "C12": 208, "C44": 214}}, "structure_in_PBEsol": {"point_group_within_0.04_Å": "m-3m", "in_words": "One Ni has 12 Rh at 2.66 Å, and lies on a site of Rh, which in the perfect crystal has 12 neighbours at a mean 2.67 Å.", "nearest_atoms_Å": ["Ni 0.00 0.00 0.00", "Rh 1.88 1.88 0.00", "Rh 1.88 0.00 1.88", "Rh 1.88 0.00 -1.88", "Rh -1.88 1.88 0.00", "Rh -1.88 -1.88 0.00", "Rh 0.00 -1.88 -1.88", "Rh -1.88 0.00 1.88", "Rh 0.00 1.88 1.88", "Rh 0.00 -1.88 1.88", "Rh 1.88 -1.88 0.00", "Rh -1.88 0.00 -1.88", "Rh 0.00 1.88 -1.88"]}, "change_in_the_cell's_moment_μB": {"PBEsol": 0.0, "r²SCAN": 2.5, "RPBE": 0.0}, "guest's_moment_μB": {"PBEsol": 0.0, "r²SCAN": 0.9, "RPBE": 0.0}, "Bader_charges_and_volumes_in_PBEsol": "Ni +0.18 e and 10.6 Å³", "elastic_dipole_eV": {"PBEsol": [-4.7, -4.7, -4.7, 0.0, 0.0, 0.0], "r²SCAN": [-4.1, -4.1, -4.1, 0.0, 0.0, 0.0], "RPBE": [-3.7, -3.7, -3.7, 0.0, 0.0, 0.0]}, "relaxation_volume_Å3": {"PBEsol": -2.5, "r²SCAN": -2.3, "RPBE": -2.5}, "slopes_of_the_formation_energy": {"meV_per_%_of_biaxial_strain": {"(1 1 1)": {"PBEsol": 69, "r²SCAN": 59, "RPBE": 56}}, "meV_per_%_of_strain_under_uniaxial_stress": {"[1 0 0]": {"PBEsol": 18, "r²SCAN": 16, "RPBE": 15}}}, "agreement_of_the_methods": "Each of the defect's volumes and slopes has 3 methods. Of the 3 that aren't close to zero, they agree on every sign, and their range is a median 18% of the largest size.", "series_in_PBEsol": {"hydrostatic_pressure": {"volume_change_%": [-1.5, 0.0, 1.5], "pressure_GPa": [4.63, 0.0, -4.26], "defect": {"change_in_formation_energy_meV": [-74, 0, 68], "mean_distance_from_Ni_to_its_12_nearest_Rh_Å": [2.642, 2.656, 2.669]}}, "biaxial_strain_on_(1 1 1)": {"strain_%": [-2.0, -1.0, 0.0, 1.0, 2.0], "stress_GPa": [-14.8, -6.96, 0.0, 6.14, 11.53], "volume_change_per_unit_strain": 1.47, "defect": {"change_in_formation_energy_meV": [-171, -77, 0, 62, 109], "mean_distance_from_Ni_to_its_12_nearest_Rh_Å": [2.628, 2.642, 2.656, 2.67, 2.683]}}, "uniaxial_stress_along_[1 0 0]": {"strain_%": [-1.0, 0.0, 1.0], "stress_GPa": [-3.49, 0.0, 3.43], "volume_change_per_unit_strain": 0.39, "defect": {"change_in_formation_energy_meV": [-21, 0, 16], "mean_distance_from_Ni_to_its_12_nearest_Rh_Å": [2.652, 2.656, 2.659]}}}, "run_times": ["PBEsol relaxation, in the DFT code (108 atoms): 58 s on 32 vCPUs (AMD EPYC).", "PBEsol relaxation and search for lower states of the perfect supercell, in the DFT code (108 atoms): 90 s on 32 vCPUs (AMD EPYC).", "PBEsol relaxation and search for lower states, in the DFT code (108 atoms): 352 s on 32 vCPUs (AMD EPYC).", "PBEsol relaxations and searches for lower states under strain of the perfect supercell, in the DFT code, 3 runs (108 atoms): 235 to 547 s each on 32 vCPUs (AMD EPYC).", "PBEsol relaxations and searches for lower states under strain, in the DFT code, 3 runs (108 atoms): 496 to 3,543 s each on 32 vCPUs (AMD EPYC, Intel Xeon).", "r²SCAN relaxation and search for lower states of the perfect supercell, in the DFT code (108 atoms): 210 s on 32 vCPUs (AMD EPYC).", "r²SCAN relaxation and search for lower states, in the DFT code (108 atoms): 1,304 s on 32 vCPUs (AMD EPYC).", "RPBE relaxation and search for lower states of the perfect supercell, in the DFT code (108 atoms): 82 s on 32 vCPUs (AMD EPYC).", "RPBE relaxation and search for lower states, in the DFT code (108 atoms): 374 s on 32 vCPUs (AMD EPYC)."]}